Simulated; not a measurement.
{"formula": "NbMo4Cr", "space_group": "P4/mmm", "property": "Bader charges", "method": {"name": "r²SCAN, with Bader's analysis of the density", "program": "our DFT code", "known_error": "In our tests on over 100 crystals, our DFT code's and VASP's mean charges of an element differed by 0.01 e in the median, and by about 0.3 e at most, in perchlorates, where our DFT code's match a calculation with all the electrons."}, "notes": ["Sites are numbered by element in the order of the structure's list, and are given only where an element's atoms differ by 0.05 e or more.", "A Bader charge is not an oxidation state: in a salt it's usually smaller, and in an alloy it also counts how the atoms share the space.", "Our own script averages the atoms' charges, and gives any maximum of the density on a bond between two like atoms of a non-metal or metalloid to those atoms.", "Electrons between the atoms, as in an electride, count as an atom's unless the density has a maximum there.", "The remaining notes are on the crystal's structure and ground state.", "r²SCAN puts the magnetic metals Cr, Fe and Co too low in energy beside many of their compounds, so one that has been made can seem unstable, most of all where that element is among its competing phases.", "r²SCAN can give a metal moments that are too large, or that the real one lacks, and can choose the wrong order."], "caution": "The crystal's structure or ground state is in some doubt; see the notes after the results.", "structure": {"cell": {"a": 3.138, "c": 9.406}, "sites": [["Nb", "1a", 0, 0, 0], ["Mo", "2g", 0, 0, 0.3395], ["Mo", "2h", 0.5, 0.5, 0.1765], ["Cr", "1d", 0.5, 0.5, 0.5]], "relaxed_in": "r²SCAN", "starting_structure": "a calculated one from the Alexandria database"}, "values": {"mean_charges_e": {"Nb": 0.61, "Mo": -0.21, "Cr": 0.22}, "charges_of_unlike_sites_e": {"Mo1": -0.11, "Mo2": -0.31}, "mean_basin_volumes_Å3": {"Nb": 14.5, "Mo": 16.5, "Cr": 12.2}}, "ground_state": {"method": "r²SCAN", "program": "our DFT code", "energy_above_hull_meV_per_atom": 97, "magnetic_order": "ferromagnetic", "kind_of_order_is_decided_in_this_method": false}, "repeats": [{"of": "Bader's analysis", "report": ["The program critic2 divided VASP's r²SCAN density of our DFT code's structure among the atoms by Bader's method.", "Bader charges, in e, as each element's mean: Nb +0.59, Mo −0.19 and Cr +0.18.", "Where an element's atoms differ, their charges by site are: Mo1 −0.08 and Mo2 −0.30."]}], "notes_on_the_results": {"notes": ["The remaining notes are on the crystal's structure and ground state.", "The magnetic order is undecided, since the lowest states are too close to rank with confidence."]}, "run_times": {"this_property": ["Our DFT code, r²SCAN single point with Bader charges (6 atoms, 968 k-points, spin-polarised): 59 s on 4 vCPUs (AMD EPYC)."]}}